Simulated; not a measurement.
{"formula": "SrAcOsO6", "space_group": "P-31c", "property": "a calculation that gave no result", "of": {"calculation": "magnetocrystalline anisotropy", "settings": {"functional": "r2SCAN", "self-consistent": false}}, "method": {"name": "magnetocrystalline anisotropy, for the crystal as relaxed in r²SCAN", "program": "dft"}, "notes": ["The remaining notes are on the crystal's structure and ground state.", "Without a U, r²SCAN can turn an insulating oxide or halide with moments into a metal.", "The magnetic orders were compared without spin–orbit coupling, which is strong on Os, and can change which is lowest.", "r²SCAN can give a metal moments that are too large, or that the real one lacks, and can choose the wrong order."], "caution": "The crystal's structure or ground state is in some doubt; see the notes after the results.", "structure": {"cell": {"a": 5.964, "c": 9.061}, "sites": [["Sr", "2b", 0, 0, 0], ["Ac", "2c", "1/3", "2/3", 0.25], ["Os", "2d", "2/3", "1/3", 0.25], ["O", "12i", 0.074, 0.4009, 0.634]], "relaxed_in": "r²SCAN", "starting_structure": "a calculated one from the Alexandria database"}, "ground_state": {"method": "r²SCAN", "program": "dft", "energy_above_hull_meV_per_atom": 97, "magnetic_order": "ferromagnetic"}, "notes_on_the_results": {"notes": ["The anisotropy is not settled, since the spins' response to spin–orbit coupling could not be solved.", "The remaining notes are on the crystal's structure and ground state.", "The Os ions lie on a symmetry axis and, by a rough count from the net moment, may have their d level partly filled. Uniform strains that split it led to no clearly lower state, but no run started from a Jahn–Teller distortion that alternates from ion to ion. So r²SCAN could have missed a gap that needs such a distortion, or an order of the orbitals or charges."]}, "run_times": {"this_calculation": ["r²SCAN single point with force-theorem magnetic anisotropy, stopped by an error (18 atoms, 196 k-points, spin-polarised): 42 s on 16 vCPUs (Intel Xeon)."]}}